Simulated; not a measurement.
{"formula": "Ca2RhPt3Ga4", "space_group": "P-4m2", "property": "plasma frequency and Fermi velocity", "method": {"name": "r²SCAN", "program": "The DFT code and BoltzTraP2 26.3.1", "known_error": "In our tests on 28 metals, its plasma frequencies missed the measured ones by 13% in the median and were mostly too high, most of all in the magnets Fe and FeSn, at 1.7 and 2.6 times the measured."}, "notes": ["BoltzTraP2 interpolated the bands from 126 irreducible k-points. The sums over the Fermi surface are at 300 K, without spin–orbit coupling. The plasma frequency is Drude's, unscreened. All electrons are taken to have one mean free path λ, which isn't calculated. Correlations that make electrons heavier are left out."], "structure": {"cell": {"a": 4.227, "c": 10.364}, "sites": [["Ca", "2g", 0, 0.5, 0.2431], ["Rh", "1a", 0, 0, 0], ["Pt", "1b", 0.5, 0.5, 0], ["Pt", "2g", 0, 0.5, 0.6347], ["Ga", "1c", 0.5, 0.5, 0.5], ["Ga", "1d", 0, 0, 0.5], ["Ga", "2g", 0, 0.5, 0.8739]], "relaxed_in": "r²SCAN", "starting_structure": "a calculated one from the Alexandria database"}, "values": {"plasma_frequency_eV": 4.26, "rms_fermi_velocity_1e5_m_per_s": 6.02, "resistivity_times_mean_free_path_1e-16_ohm_m2": 17.2, "lowest_plasma_frequency_eV": 3.7, "highest_plasma_frequency_eV": 4.52, "resistivity_times_mean_free_path_along_best_axis_1e-16_ohm_m2": 15.0, "resistivity_times_mean_free_path_along_worst_axis_1e-16_ohm_m2": 24.6}, "ground_state": {"method": "r²SCAN", "program": "dft", "energy_above_hull_meV_per_atom": 0, "magnetic_order": "none"}, "notes_on_the_results": {"notes": ["The plasma frequency is 4.52 eV in the ab plane and 3.70 along c, with a root mean square of 4.26. On their own k-mesh, these sums have 0.35 states per eV and atom at the Fermi level.", "The resistivity times λ is 15.0 × 10⁻¹⁶ Ω m² in the ab plane and 24.6 along c, with a harmonic mean of 17.2."]}, "run_times": {"this_property": ["r²SCAN single point with band energies (10 atoms, 256 k-points, bands at 50 k-points): 25 s on 4 vCPUs (AMD EPYC).", "r²SCAN single point with band energies, 2 runs (10 atoms, 256 k-points): 16 s (bands at 126 k-points) and 29 s (bands at 320 k-points) on 16 vCPUs (AMD EPYC).", "BoltzTraP2, band interpolation and Boltzmann transport, 2 runs (10 atoms, 9 bands): 7 s (50 irreducible k-points) and 7 s (126 irreducible k-points) on 4 vCPUs (AMD EPYC).", "Together these used 15 vCPU-minutes."]}}